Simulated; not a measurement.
{"property": "capture of carriers at a defect's level", "host": "Hf₀.₅Zr₀.₅O₂ in hafnia's polar orthorhombic form, with Hf and Zr in alternate (001) planes", "formula": "HfZrO4", "space_group": "Pc", "defect": "La on a site of Hf next to an interstitial H", "symbol": "La_Hf–H_i", "level": "(-1/-2)", "method": "Every value is calculated by DFT, and not measured, in our plane-wave PAW DFT code. Each is under its method's name: the screened hybrid HSE06; DD-r²SCAN, which is r²SCAN with a share of 1/ε∞ = 0.205 of unscreened exact exchange; the middle-range hybrid HISS; or plain r²SCAN, whose gap is too narrow. The cell has 144 sites, on r²SCAN's lattice, with one mean-value k-point and smooth cutoffs centred on 510 eV (HSE06 and HISS) and 540 eV (DD-r²SCAN and r²SCAN). Each charge's start came from a search of many sites, shapes and spins in r²SCAN and HSE06, on an earlier build. HSE06 relaxed those starts. To find two states that a downhill path joins, one charge's structure is then given the other charge and relaxed. Each method relaxed both states at those spins, and followed each along the line through the minima, with closed shells kept unpolarised. Lower electronic states were searched for at both minima's structures, and not at the other points. The points take a looser SCF tolerance than the default, which moved a test's energy by under 0.2 meV. Where the carrier leaves its orbital on the defect, the difference of the two curves is extended as a straight line. Levels have Kumagai and Oba's correction (Phys. Rev. B 89, 195205), and count from that method's own band edges. The ions beyond the cell are added, as a second vibration that a point charge displaces, to the relaxation energies, Huang–Rhys factors, light, barriers and cross-sections. Cross-sections follow Alkauskas, Yan and Van de Walle (Phys. Rev. B 90, 075202), on each method's anharmonic curves. All take HSE06's electron–phonon coupling with the bands within 26 meV of the edge, uncorrected for the cell's charge, and a point charge's Sommerfeld factor at HSE06's harmonic mean mass. That analysis is by our own code. There is no spin–orbit coupling, dispersion term, vibrational entropy or narrowing of the gap by vibrations.", "lab_check": {"result": "This kind missed most of the marks that were set before it was compared with measurements. Only its levels passed. The figures are HSE06's, mostly for Si, Ge and GaN, and no gate oxide or silicon nitride was checked.", "levels": "Passed in HSE06 and DD-r²SCAN, and missed in the other two. 55 of 57 were found, and missed by 0.13 eV on average (10% of the gap), and by up to 0.67. DD-r²SCAN's missed by 0.13, HISS's by 0.18 and r²SCAN's by 0.28. Differences within a host missed by 0.14 eV, which is 90% of their mean size, though those over 0.2 eV had the right sign in 93% of pairs. The only three in oxides (Ga₂O₃ and ZnO) were all about 0.4 eV too shallow (34 to 71% of their depth). HSE06's gaps of GaN and AlN are 8% too narrow, and the other hybrids' 5 to 16% too wide. Oxides' gaps may be further off.", "relaxation_energies": "Missed. 20 were too large by 0.17 eV on average (53% of the measured mean), as an offset and not a factor, and the other hybrids' were larger still. In GaN about 0.07 eV of that comes from how the measured ones are defined. Changes within a host were good to 28%, and those over 0.1 eV had the right sign in 96% of pairs. Ten phonon energies were 37% too low, largely as they leave out the ions beyond the cell.", "light": "Missed. All 16 energies were too low, by 0.45 eV on average (17%; DD-r²SCAN's missed by 12% and HISS's by 11%) and by up to 1.3 in ZnO, though changes over 0.2 eV within a host all had the right sign. Ten widths in GaN were within 11% on average, but their order was unreliable.", "cross_sections": "Missed badly. 30 of 44 got a value. The 16 that release under three times their relaxation energy were off by a median factor of 10, and by up to 10⁵. The other 14 were off by a median factor of about 6,000, and by up to 10¹⁰ or more, nearly all too low, as were all 7 at attractive centres.", "barriers": "Missed. The cross-sections' own had a value for only 11, which missed by 0.02 eV on average, or as much as their size. Of the 16 classical barriers on the curves, 8 were under 0.1 eV, and the rest were 0.12 to 2.3 eV. So a high barrier or a small cross-section here doesn't show that the real capture is slow."}, "known_error": "A random sample, of 69 levels of 25 defects, was repeated in HSE06 in a cell about twice as large, at one k-point. In gaps over 2 eV the levels moved by 0.3% of the gap on average, the relaxation energies by 1.5% of their mean and the barriers by 5% of theirs. In narrower gaps those were 1.3%, 7% and 27%, the last mostly in a few cases. Cross-sections typically moved under twofold, but at worst by over 10⁵ (in Ge). By the later, fuller set of those repeats, about one in nine distances between the minima, and one in seven Huang–Rhys factors, moved by 10% or more. Searching 26 crossings in all coordinates changed their barriers by about 20% of their mean, and lowered 5 by over 0.1 eV. In a small cell, VASP's HSE06 repeated 172 sums of the two relaxation energies to 0.3% of their mean in the wider gaps, and to 0.5% in the narrower. In one more it ended in another electronic state, and was 55% higher. A barrier that rests on an extended curve is rough. Searching 61 defects again, with three times the random moves, found a lower state at 7 of their 183 stable charges (4%).", "definitions": "Q is the mass-weighted distance along the straight line from the higher charge's minimum (x = 0) to the lower's (x = 1). A charge's relaxation energy is its energy at the other's structure above its own minimum. Its phonon energy is from the cell's curvature along Q about that minimum, and its Huang–Rhys factor counts the phonons in its relaxation. A barrier on the curves is the least classical energy at which the two states meet, with the carrier at its band's edge. Tunnelling or a crossing off the line can make a real activation energy far lower, and a repulsive centre's field adds to it. Marcus's is (released − λ)²/4λ, for the mean relaxation energy λ, where the two are within twofold. A capture is inverted if it releases more than the final charge's relaxation energy. Light's energies are vertical ones, between the level and that band's edge. They're given where they lie in the gap and both charges keep the carrier on the defect, and don't show that it glows. A width is at half height, for a Gaussian. It takes one vibration along the line for all those in the cell, and so is narrower than they would give wherever soft and stiff ones both take part. A cross-section is for direct capture by many phonons alone, into one final structure, and is the coefficient over √(3kT/m), with the density-of-states mass. It leaves out capture through excited or hydrogen-like states, other vibrations, Auger capture and light, so a real one can be far larger. The carrier is taken to be in its band, though many oxides trap holes by themselves. A host's atom between the sites, with an empty site beside it, has sometimes just swung aside by about 1 Å, with its bonds whole. A small v is a vacancy.", "notes_with_values_in_HSE06_unless_they_name_another_method": ["In this host HSE06 traps a hole with no defect, about 0.35 eV from its band's edge. So a defect binds one only by as much as its level is deeper than that.", "Some of these results are doubtful; see the notes after them."], "band_gap_eV": {"HSE06": 5.62, "DD-r²SCAN": 6.33, "HISS": 6.49, "r²SCAN": 4.47}, "level_above_valence_band_eV": {"HSE06": 2.08, "DD-r²SCAN": 2.47, "HISS": 2.63, "r²SCAN": 1.37}, "distance_between_the_minima_u½Å": {"HSE06": 4.93, "DD-r²SCAN": 4.77, "HISS": 4.73, "r²SCAN": 4.87}, "longest_move_of_an_atom_Å": {"HSE06": 0.58, "DD-r²SCAN": 0.56, "HISS": 0.56, "r²SCAN": 0.56}, "part_of_each_relaxation_energy_from_ions_beyond_the_cell_eV": 0.29, "states": [{"charge": -1, "net_spin_μB": 1, "structure_in_HSE06": "One H lies between the sites, with 1 O at 1.59 Å. One La lies on a 7-fold site of Hf, with 8 O at 2.27 to 3.02 Å and 1 H at 2.34 Å. Those two atoms are 2.34 Å apart.", "relaxation_energy_eV": {"HSE06": 1.54, "DD-r²SCAN": 1.62, "HISS": 1.74, "r²SCAN": 1.29}, "phonon_energy_meV": {"HSE06": 22, "DD-r²SCAN": 24, "HISS": 25, "r²SCAN": 21}, "Huang_Rhys_factor": {"HSE06": 61.0, "DD-r²SCAN": 59.0, "HISS": 62.0, "r²SCAN": 51.0}}, {"charge": -2, "net_spin_μB": 0, "structure_in_HSE06": "One H lies between the sites, with 1 Zr at 2.02 Å, 1 Hf at 2.15 Å, 4 O at 2.22 to 2.30 Å and 1 La at 2.35 Å. One La lies on a 7-fold site of Hf, with 8 O at 2.32 to 3.04 Å and 1 H at 2.35 Å. Those two atoms are 2.35 Å apart. Of the host's other atoms, these have drawn together: O–Zr from 3.23 to 2.28 Å.", "relaxation_energy_eV": {"HSE06": 2.36, "DD-r²SCAN": 2.37, "HISS": 2.48, "r²SCAN": 2.16}, "phonon_energy_meV": {"HSE06": 33, "DD-r²SCAN": 34, "HISS": 35, "r²SCAN": 32}, "Huang_Rhys_factor": {"HSE06": 66.0, "DD-r²SCAN": 65.0, "HISS": 66.0, "r²SCAN": 61.0}}], "electron_capture": {"reaction": "La_Hf–H_i(-1) + e⁻ → La_Hf–H_i(-2)", "centre": "repulsive", "energy_released_eV": {"HSE06": 3.53, "DD-r²SCAN": 3.86, "HISS": 3.87, "r²SCAN": 3.1}, "barrier_rests_on_an_extended_curve_in": "DD-r²SCAN and HISS", "Marcus's_barrier_eV": {"HSE06": 0.32, "DD-r²SCAN": 0.44, "HISS": 0.37, "r²SCAN": 0.27}, "emitted_light_eV": {"HSE06": 1.17, "DD-r²SCAN": 1.49, "HISS": 1.39, "r²SCAN": 0.94}, "its_width_at_0_K_eV": {"HSE06": 0.63, "DD-r²SCAN": 0.64, "HISS": 0.66, "r²SCAN": 0.59}, "absorbed_light_that_frees_the_carrier_eV": {"HSE06": 5.08, "DD-r²SCAN": 5.48, "HISS": 5.6, "r²SCAN": 4.39}, "doubts_on_the_cross_section": "With the coupling at La_Hf–H_i(-1) instead, HSE06 gives 5.8e-19 cm².", "direct_multiphonon_cross_section_at_300_K_cm²": {"HSE06": 8.2e-18, "DD-r²SCAN": 2.5e-19, "HISS": 1.2e-18, "r²SCAN": 3e-17}, "its_range_among_the_hybrids_in_decades": 1.5, "in_HSE06": {"coupling_eV_per_u½Å": 0.034, "coupling_taken_at": "La_Hf–H_i(-2)", "Sommerfeld_factor_at_300_K": 0.015, "coefficient_at_300_K_cm³_per_s": 7.1e-11, "cross_section_cm²": {"150 K": 3.4e-19, "450 K": 4.6e-17}, "its_activation_energy_near_300_K_eV": 0.12}}, "hole_capture": {"reaction": "La_Hf–H_i(-2) + h⁺ → La_Hf–H_i(-1)", "centre": "attractive", "energy_released_eV": {"HSE06": 2.08, "DD-r²SCAN": 2.47, "HISS": 2.63, "r²SCAN": 1.37}, "barrier_rests_on_an_extended_curve_in": "r²SCAN", "barrier_on_the_curves_eV": {"r²SCAN": 0.0}, "Marcus's_barrier_eV": {"HSE06": 0.0, "DD-r²SCAN": 0.03, "HISS": 0.03, "r²SCAN": 0.02}, "emitted_light_eV": {"HSE06": 0.54, "DD-r²SCAN": 0.85, "HISS": 0.89, "r²SCAN": 0.08}, "its_width_at_0_K_eV": {"DD-r²SCAN": 0.48, "HISS": 0.51}, "absorbed_light_that_frees_the_carrier_eV": {"HSE06": 4.45, "DD-r²SCAN": 4.84, "HISS": 5.11, "r²SCAN": 3.53}, "doubts_on_the_cross_section": "With the coupling at La_Hf–H_i(-2) instead, HSE06 gives 2.3e-15 cm². A value over 1.7e-14 cm² passes what s-wave scattering allows at 300 K, so it only shows that the capture is very fast.", "direct_multiphonon_cross_section_at_300_K_cm²": {"HSE06": 3.4e-14, "DD-r²SCAN": 1.4e-15, "HISS": 1.4e-15, "r²SCAN": 4.5e-13}, "its_range_among_the_hybrids_in_decades": 1.4, "in_HSE06": {"coupling_eV_per_u½Å": 0.017, "coupling_taken_at": "La_Hf–H_i(-1)", "Sommerfeld_factor_at_300_K": 18.0, "coefficient_at_300_K_cm³_per_s": 2.5e-07, "cross_section_cm²": {"150 K": 4.6e-14, "450 K": 3.3e-14}, "its_activation_energy_near_300_K_eV": 0.0}}, "agreement_between_methods": {"the_level_lies": {"in the gap's lower half": "HSE06, DD-r²SCAN, HISS and r²SCAN"}, "the_lower_barrier_on_the_curves_is": {"the hole's": "HSE06 and r²SCAN", "neither, within 0.05 eV or both too high": "DD-r²SCAN and HISS"}, "the_electron's_capture_is": {"inverted": "HSE06, DD-r²SCAN, HISS and r²SCAN"}, "the_hole's_capture_is": {"inverted": "HSE06, DD-r²SCAN, HISS and r²SCAN"}, "range_of_λ_among_the_hybrids_as_percent_of_its_mean": 8}, "atoms_in_HSE06": {"orbital_that_takes_the_carrier": "By Löwdin's projections at x = 0.4 and one k-point, which can make like atoms differ, it has 34% on H1 (mostly s), 19% on O1 (mostly p) and 12% on Zr1 (mostly d), and 2% on the half of the atoms that is furthest from the defect.", "bonds_and_near_distances_that_change_most_Å_from_-1_to_-2": ["O1–Zr2 3.070 → 2.283", "O1–H1 1.595 → 2.252", "Hf1–H1 2.468 → 2.155", "Zr1–H1 2.241 → 2.020", "O14–Zr2 2.132 → 2.301", "Hf1–O13 2.182 → 2.322"], "columns": "atom | place at x = 0, in Å from the defect's middle | move to x = 1, in Å | moments at x = 0 and 1, in μB | Bader charges likewise", "nearest_atoms": ["H1 | -0.10 -1.16 0.12 | -0.19 -0.08 0.19 | 0.29 0.00 | -0.09 -0.56", "La1 | 0.10 1.16 -0.12 | -0.04 -0.12 -0.01 | 0.05 0.00 | 2.17 2.15", "O1 | -0.89 -0.60 -1.15 | -0.34 0.31 -0.36 | 0.25 0.00 | -1.25 -1.37", "Zr1 | -0.18 -1.49 2.33 | -0.01 -0.03 -0.03 | 0.12 0.00 | 2.68 2.66", "O2 | 1.45 -2.51 1.07 | 0.01 -0.02 0.00 | 0.05 0.00 | -1.39 -1.39", "O3 | -1.34 2.36 1.20 | -0.01 -0.03 -0.01 | 0.00 0.00 | -1.37 -1.38", "O4 | -1.28 -2.90 1.07 | -0.06 -0.11 0.04 | 0.04 0.00 | -1.39 -1.39", "O5 | 2.02 0.11 -1.03 | -0.02 -0.01 -0.01 | 0.01 0.00 | -1.36 -1.37", "O6 | 0.75 0.25 1.99 | -0.01 -0.01 0.01 | 0.04 0.00 | -1.34 -1.34", "O7 | -1.90 -0.41 1.52 | -0.06 -0.02 0.10 | 0.02 0.00 | -1.38 -1.38", "O8 | 1.34 2.69 -1.52 | -0.02 -0.03 0.01 | 0.00 0.00 | -1.39 -1.39", "O9 | 1.50 2.66 1.18 | -0.02 -0.03 -0.01 | 0.00 0.00 | -1.38 -1.38", "O10 | -1.54 2.33 -1.51 | 0.00 0.04 0.01 | 0.00 0.00 | -1.38 -1.37", "O11 | 1.19 -2.50 -1.49 | 0.00 0.05 -0.02 | 0.00 0.00 | -1.39 -1.40", "Hf1 | -2.51 -1.55 -0.21 | 0.14 0.05 0.06 | 0.01 0.00 | 2.78 2.73", "Zr2 | -2.80 1.20 -2.73 | 0.09 -0.15 0.13 | 0.00 0.00 | 2.73 2.74", "O12 | -1.94 -0.47 -3.54 | 0.03 0.06 -0.25 | 0.01 0.00 | -1.36 -1.35", "O13 | -4.06 -2.48 -1.44 | 0.03 0.01 -0.02 | 0.00 0.00 | -1.39 -1.39", "O14 | -3.83 2.58 -3.99 | 0.03 -0.04 0.02 | 0.00 0.00 | -1.39 -1.40"]}, "curves_in_HSE06": {"columns": "x | Q in u½Å | the cell's energy in eV above its own minimum, of La_Hf–H_i(-1) | of La_Hf–H_i(-2). Brackets mark a point that the curve leaves out, as one charge's electrons are changing their state there or before it, and a dash one that wasn't obtained.", "points": ["-0.65 | -3.21 | 0.564 | (4.330)", "-0.32 | -1.57 | 0.146 | 3.245", "0.00 | 0.00 | 0.000 | 2.079", "0.20 | 0.99 | 0.056 | 1.416", "0.40 | 1.97 | 0.216 | 0.852", "0.60 | 2.96 | 0.472 | 0.409", "0.80 | 3.95 | 0.817 | 0.112", "1.00 | 4.93 | 1.257 | 0.000", "1.23 | 6.06 | 1.914 | 0.193", "1.39 | 6.87 | (2.532) | 0.647", "1.55 | 7.65 | – | 1.457", "1.69 | 8.35 | – | 2.671"]}, "host_crystal": {"primitive_cell_Å": ["0.0000 5.0511 0.0000", "-0.0077 0.0000 5.0781", "5.2654 0.0000 -0.0080"], "supercell_matrix": [[-2, 1, -1], [1, -2, -1], [-1, -2, 1]], "nearest_image_Å": 12.5, "means_over_directions_in_r²SCAN": {"optical_permittivity": 4.88, "static_permittivity": 23.6, "mean_longitudinal_optical_phonon_meV": 83}, "masses_of_one_band_and_valley_in_HSE06": {"electron": {"density_of_states": 1.8, "harmonic_mean": 1.8}, "hole": {"density_of_states": 2.5, "harmonic_mean": 1.7}}}, "notes_on_the_results": {"notes_with_values_in_HSE06_unless_they_name_another_method": ["This La_Hf–H_i(-1) lies 0.33 eV above the lowest that was found at that charge, and so is metastable. The level between the two charges' lowest states is at 2.41 eV from the valence band's edge.", "La_Hf–H_i(-1) is never the lowest charge (a negative U), by at least 1.45 eV: 0 and -2 are equal at 3.86 eV from the valence band's edge."]}, "run_times": ["HSE06 relaxation and search for lower electronic states in our DFT code, 4 runs (145 atoms): 28 to 40 s each on one H100.", "HSE06 in our DFT code: both charges' relaxations, the points of both curves, and the searches for lower electronic states (145 atoms): 275 s on one H100.", "HSE06 relaxation of the perfect supercell, and band edges in the primitive cell, in our DFT code (144 atoms): 24 s on one H200.", "HSE06 electron–phonon couplings with the band edges in our DFT code (145 atoms): 153 s on one H100.", "DD-r²SCAN in our DFT code: both charges' relaxations, the points of both curves, and the searches for lower electronic states (145 atoms): 245 s on one H100.", "DD-r²SCAN relaxation of the perfect supercell, and band edges in the primitive cell, in our DFT code (144 atoms): 24 s on one H200.", "HISS in our DFT code: both charges' relaxations, the points of both curves, and the searches for lower electronic states (145 atoms): 339 s on one H100.", "HISS relaxation of the perfect supercell, and band edges in the primitive cell, in our DFT code (144 atoms): 34 s on one H200.", "r²SCAN in our DFT code: both charges' relaxations, the points of both curves, and the searches for lower electronic states (145 atoms): 885 s on 32 vCPUs (Intel Xeon 6975P-C).", "r²SCAN relaxation of the perfect supercell, and band edges in the primitive cell, in our DFT code (144 atoms): 17 s on 32 vCPUs (AMD EPYC)."]}